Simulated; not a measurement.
{"formula": "TlVO(SO4)2", "space_group": "P2_12_12_1", "property": "point defect", "of": {"defect": "Pr on Tl's site"}, "method": {"name": "r²SCAN supercell at one k-point, searched from several starting structures in PBEsol, corrected for its size, and set against HSE06's band edges, with the 4f electrons of Pr held in the core, as many as Pr³⁺ has", "program": "VASP 6.6.1, with our DFT code for the band edges and the permittivity, and pydefect 0.10.1 for the correction", "known_error": "This sort of defect wasn't checked systematically, but donors' levels deeper than 0.1 eV were 0.4 eV from measured ones on average, and anion vacancies' 0.6 eV; any level at which the 4f shell of Pr gains or loses an electron is missing, and so is any charge that needs one; formation energies were 0.5 eV off for Schottky and Frenkel pairs, nearly all in halides, and a like calculation of neutral oxygen vacancies was 0.8 eV off."}, "notes": ["Charges from +2 to 0 were calculated, in a supercell of 104 atoms whose images lie 9.9 Å apart. There, at one mean-value k-point, away from Γ, VASP relaxed ten defect structures with PBEsol, and then, with r²SCAN, the best at each charge that the defect held. A relaxation stops, often at its first step in the second functional, once it is predicted to gain under 4 meV more in the first or 8 meV in the second, and that gain is counted. One that runs out of steps may have up to 50 meV left. The size correction (after Kumagai and Oba) uses a static permittivity of 7.6 to 19.0 by axis.", "Only the nearest neighbours are listed, so longer bonds may be left out.", "The remaining notes are on the crystal's structure and ground state.", "The gap in r²SCAN is typically 20 to 30% too narrow, by our tests."], "caution": "Some of these results are doubtful; see the notes after them.", "values": {"stable_charges": null, "transition_levels": null, "formation_energy_with_fermi_level_at_valence_band_top_eV": null, "formation_energy_with_fermi_level_in_mid_gap_eV": null}, "structure": {"cell": {"a": 4.945, "b": 8.846, "c": 16.95}, "sites": [["Tl", "4a", 0.2254, 0.0865, 0.4446], ["V", "4a", 0.2471, 0.1692, 0.1918], ["S", "4a", 0.2436, 0.3755, 0.9255], ["S", "4a", 0.2467, 0.7706, 0.1991], ["O", "4a", 0.0214, 0.1928, 0.2855], ["O", "4a", 0.026, 0.9156, 0.6116], ["O", "4a", 0.0463, 0.3327, 0.7383], ["O", "4a", 0.0533, 0.5866, 0.3601], ["O", "4a", 0.2079, 0.2327, 0.6151], ["O", "4a", 0.2138, 0.5176, 0.4889], ["O", "4a", 0.2437, 0.336, 0.163], ["O", "4a", 0.2409, 0.7821, 0.445], ["O", "4a", 0.2459, 0.0828, 0.7371]], "relaxed_in": "r²SCAN", "starting_structure": "a calculated one from the Materials Cloud three-dimensional crystals database, as copied in the data set Massive Atomic Diversity"}, "ground_state": {"method": "r²SCAN", "program": "our DFT code", "energy_above_hull_meV_per_atom": 0, "magnetic_order": "none"}, "notes_on_the_results": {"notes": ["The band edges are HSE06's, by our DFT code, 2.7 eV apart. Aligned by the mean electrostatic potential, HSE06's valence-band top lies 0.46 eV below r²SCAN's, and its conduction-band bottom 0.53 eV above r²SCAN's, whose gap is 1.73 eV with the supercell's settings. These values leave out spin–orbit coupling, which hardly changes the ground state's gap. Unless it is said below, a deep level stays put while those edges move, so its depth changes by that edge's shift.", "The defect's levels aren't settled, since at a charge of +2 and 0 the whole cell rearranged. Started from the same rearrangement, the perfect supercell gains nothing that matters in PBEsol, so the rearrangement is the defect's own, and reaches too far for this cell.", "The study goes on without counting those runs of the defect, so none of the numbers below is settled. That leaves no calculated state at a charge of 0, though one there may be stable. It may lie far lower, so any formation energy below may be far too high, and any charge beyond those that were calculated is a guess. As the Fermi level rises through the gap, the defect's charge goes from +2 to +1, then 0. (+2/+1) lies 1.56 eV above the valence-band top and 1.16 eV below the conduction-band bottom: its electron traps itself on a single V (one with 6 O neighbours). That comes from the closed shell's own orbital, counted from the band edge, which avoids the self-interaction that spreads such a carrier. This level moves with that edge, so HSE06's shift is no part of its depth. (+1/0) isn't settled: at a charge of 0, a state that holds its electron may be missing. It isn't known whether the defect can turn negative.", "At a charge of +2, it has 8 O at 2.41 to 3.12 Å, where Tl had 7 O at 2.69 to 3.18 Å, and lies 0.4 Å off the site. At a charge of +1 the defect has the trapped electron. 82% of its orbital is on one V. The V's 6 bonds to O, of 1.58 to 2.23 Å, lengthen by between 0.00 and 0.09 Å.", "Formation energy, not settled: 0.17 eV with the Fermi level in mid-gap (−2.55 eV at the valence-band top and 1.55 eV or less at the conduction-band bottom), under the conditions of growth that favour the defect most, with chemical potentials, counted from the elements at 0 K, of −9.80 eV for Pr and −1.75 eV for Tl, in equilibrium with solid Pr₂(SO₄)₃ from the Materials Project, solid VO(SO₄) from the Materials Project, solid TlV(SO₄)₂ from Alexandria and solid TlVO₂(SO₄) (structure by analogy). Where the energy is below zero, the defect would form until it had moved the Fermi level. The competing phases have Pr only as trivalent, so a real phase with another valence could raise the defect's least cost.", "At a charge of +1 the defect can capture a hole from the valence-band top, which frees 1.56 eV. Its luminescence isn't settled, since its levels aren't, so these numbers are only for information. The atoms then move, by 5.5 amu^½ Å in mass-weighted distance, and give 0.71 eV to phonons, so the emission peaks at 0.85 eV. Of that relaxation, 0.24 eV is the correction for the cell's size, mostly for the ions' polarisation beyond it. The motion and its forces are only those within the cell. By the forces that set off that motion, the phonons' mean energy is 91 meV, and so the Huang–Rhys factor is 7.8. That makes the band 0.60 eV wide at half its height in the cold, and 0.62 eV at 300 K. The two states' parabolas cross 0.26 eV up, which is the classical barrier to capture without light. Any error in HSE06's gap passes into these energies.", "At a charge of +2 and 0 at least one starting structure didn't settle, or rearranged the whole cell, and is left out. The 4f electrons of Pr are held in the core, so any band edge, level or trapping that they would bring is left out.", "These further numbers aren't settled. Another state at a charge of +2 isn't counted, since the whole cell rearranged. If it is counted, then by r²SCAN's own states, at +2, without the trapped one, the charge is +2 throughout the gap. The formation energy in mid-gap is then −0.18 eV, under the conditions of growth that favour the defect most."]}, "run_times": {"this_property": ["Our DFT code, r²SCAN single point (52 atoms, 12 k-points): 31 s on 4 vCPUs (AMD EPYC).", "Our DFT code, r²SCAN single point (52 atoms, 60 k-points): 28 s on 16 vCPUs (AMD EPYC).", "Our DFT code, HSE06 single point with band energies (52 atoms, 18 k-points, bands at 2 k-points): 5.9 min on 32 vCPUs (AMD EPYC).", "Our DFT code, r²SCAN single point with band energies (52 atoms, 30 k-points, bands at 4 k-points): 21 s on 16 vCPUs (AMD EPYC).", "Our DFT code, r²SCAN DFPT Γ-point phonons, permittivity and Born charges with their ground state (52 atoms, 24 k-points, further k-points of its own for the field's response): 8.4 min on 16 vCPUs (AMD EPYC).", "Our DFT code, r²SCAN DFPT Γ-point phonons with their ground state (52 atoms, 80 k-points): 15 min on 16 vCPUs (AMD EPYC).", "pydefect, finite-size charge corrections, 15 runs: 2 to 5 s each on 4 vCPUs, summing to 44 s.", "Its runs, timed or not, include those on the perfect crystal, and any on an element, but not those behind its hull of competing phases."]}}